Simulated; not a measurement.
{"formula": "AgAlP2O7", "space_group": "P2_1/c", "property": "refractive index and optical absorption", "method": {"name": "r²SCAN by independent particles, moved to HSE06's gap, without excitons, local fields, phonons or spin–orbit coupling", "program": "dft", "known_error": "In our tests on 54 crystals with direct gaps over 1.2 eV, it missed the refractive index measured below the gap by 3% on average, while Abbe numbers were about a quarter too high, and absorption near the edge was often only half the measured."}, "notes": ["The remaining notes are on the crystal's structure and ground state.", "r²SCAN puts Cu's and Ag's filled d levels too high, so such a compound's gap is typically 0.8 to 1.5 eV too narrow, and can close."], "caution": "Some of these results are doubtful; see the notes after them.", "structure": {"cell": {"a": 7.235, "b": 7.816, "c": 9.33, "beta": 111.81}, "sites": [["Ag", "4e", 0.1992, 0.0278, 0.1809], ["Al", "4e", 0.2389, 0.0089, 0.7508], ["P", "4e", 0.1726, 0.7036, 0.9524], ["P", "4e", 0.4253, 0.2461, 0.0478], ["O", "4e", 0.0258, 0.5834, 0.84], ["O", "4e", 0.148, 0.61, 0.3976], ["O", "4e", 0.1812, 0.688, 0.1164], ["O", "4e", 0.3058, 0.201, 0.8815], ["O", "4e", 0.3132, 0.1339, 0.6117], ["O", "4e", 0.3831, 0.6458, 0.9466], ["O", "4e", 0.4965, 0.5874, 0.3517]], "relaxed_in": "r²SCAN", "starting_structure": "a guess, made by putting other elements into another crystal's structure, and relaxing or resizing it with learned potentials"}, "values": {"refractive_index_at_long_wavelengths": 1.68, "electronic_permittivity": 2.83, "refractive_index_at_589_nm": 1.7, "refractive_index_at_589_nm_by_polarisation": {"at 38° from a": 1.69, "along b": 1.7, "at 16° from c": 1.7}, "birefringence_at_long_wavelengths": 0.012, "birefringence_at_589_nm": 0.013, "abbe_number": 77, "onset_of_direct_absorption_at_1_per_μm_eV": 6.03, "onset_above_band_gap_eV": 0.71, "onset_of_direct_absorption_at_10_per_μm_eV": 8.04, "direct_absorption_at_589_nm_per_μm": 0, "efficiency_of_an_ideal_solar_cell_0.5_μm_thick_by_direct_absorption_percent": 0.0}, "ground_state": {"method": "r²SCAN", "program": "dft", "energy_above_hull_meV_per_atom": 0, "magnetic_order": "none"}, "notes_on_the_results": {"notes": ["Every transition is moved up by 1.38 eV, which makes the least direct gap 5.32 eV, as in HSE06. That is also its band gap.", "The transition across r²SCAN's least direct gap, at Γ, is forbidden or nearly so: its Kane energy 2|p|²/m is under 0.01 eV. The first transition at that point whose mean Kane energy is 1 eV or more lies 2.32 eV higher.", "Direct absorption that is under 1 per μm, but can still matter in a thick piece, begins at the least direct gap of 5.32 eV.", "Some polarisation reaches 1 per μm at 5.72 eV, and at 6.22 eV all of them do, a spread of 0.50 eV. The first polarisation lies nearly perpendicular to the bc plane and the last at 4° from c, 87° apart.", "Spin–orbit coupling, which is left out, narrows the band gap by 0.08 eV, and may move the onsets by as much.", "The onsets share the error of HSE06's gap. In our tests on crystals other than halides to which it gave 4 to 6 eV, HSE06 missed 14 measured band gaps by 0.4 eV on average, nearly always too narrow, and 28 edges of absorption by as much, either way."]}, "run_times": {"this_property": ["HSE06 single point with band energies (44 atoms, 12 k-points, bands at 7 k-points): 29 s on 16 vCPUs (AMD EPYC).", "r²SCAN single point with independent-particle optics (44 atoms, 36 k-points, 262 bands, k·p interpolation between the k-points): 52 s on 16 vCPUs (AMD EPYC).", "r²SCAN single point with independent-particle optics (44 atoms, 36 k-points, 1 k-point for the optics, 70 empty bands): 24 s on 16 vCPUs (AMD EPYC).", "Together these used 28 vCPU-minutes."]}}